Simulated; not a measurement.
{"formula": "SrRhF6", "space_group": "R-3", "property": "relaxed structure and formation energy", "method": {"name": "r²SCAN", "program": "dft", "known_error": "On oxides and halides in our tests, it missed measured formation enthalpies by 0.07 eV per atom and volumes by 1% on average. Its competing phases and elements may have used any of our builds. Put on one zero, their energies agreed within 0.13 meV per atom in nine of ten, but about one magnetic run in fifty ended in another state."}, "notes": ["A learned potential took the relaxation's first steps, and DFT finished it. No distortion of lower symmetry was looked for, except any that an order of spins or orbitals brings, so the crystal may be unstable against one.", "The hull is built from a list of measured and predicted phases of these elements, in the same method. Most of those were relaxed by a learned potential and then loosely by DFT, which in a few left the potential's cell as it was.", "In our tests the cohesive energies of 22 transition metals missed by 0.4 eV per atom on average, and a compound carries its elements' errors in proportion.", "The formation energy is relative to fcc Sr (ferromagnetic in r²SCAN, unlike the real metal; the moments lower that metal by about 8 meV per Sr atom), fcc Rh and F₂ molecules.", "The calculation leaves out spin–orbit coupling, which is strong on Rh, and can change or remove the moments, and with them the order and any gap.", "r²SCAN can choose the wrong magnetic order, or give one to a crystal that really has none."], "caution": "Some of these results are doubtful; see the notes after them.", "structure": {"cell": {"a": 5.316, "c": 15.145}, "sites": [["Sr", "3a", 0, 0, 0], ["Rh", "3b", 0, 0, 0.5], ["F", "18f", 0.0284, 0.3039, 0.4254]], "relaxed_in": "r²SCAN", "before_relaxation": {"source": "a calculated one from the Alexandria database", "space_group": "R-3", "cell": {"a": 5.489, "c": 15.302}, "sites": [["Sr", "3a", 0, 0, 0], ["Rh", "3b", 0, 0, 0.5], ["F", "18f", 0.0107, 0.2928, 0.4254]]}}, "values": {"formation_energy_eV_per_atom": -2.681, "energy_above_hull_meV_per_atom": 36, "cohesive_energy_eV_per_atom": 4.24, "band_gap_eV": 0.37, "gap_is_direct": false, "least_direct_gap_eV": 0.52, "density_g_per_cm3": 4.09, "volume_Å3_per_atom": 15.44, "magnetic_order": "ferromagnetic", "kind_of_order_is_decided_in_this_method": false, "net_moment_μB_per_formula_unit": 1.0, "dimensions_of_bonding": 3, "is_polar": false, "nearest_neighbours_Å": {"Rh–F": 1.91, "Sr–F": 2.44}, "neighbours": {"Sr": "6 F at 2.44 Å [SrF₆ octahedron]", "Rh": "6 F at 1.91 Å [RhF₆ octahedron]", "F": "1 Rh at 1.91 Å and 1 Sr at 2.44 Å"}, "shortest_distances_of_other_pairs_Å": {"Sr–Rh": 3.97}, "lowest_mixture_of_other_formulas": [{"formula": "Sr2RhF8", "space_group": "C2/m", "share_of_atoms": 0.458, "formation_energy_eV_per_atom": -3.113, "structure_is_from": "Alexandria"}, {"formula": "SrRhF7", "space_group": "P-1", "share_of_atoms": 0.375, "formation_energy_eV_per_atom": -2.486, "structure_is_from": "our own calculations"}, {"formula": "RhF3", "space_group": "R-3c", "share_of_atoms": 0.167, "formation_energy_eV_per_atom": -1.811, "structure_is_from": "the Materials Project"}], "energy_above_that_mixture_meV_per_atom": -20}, "notes_on_the_results": {"notes": ["The lowest orders that were compared lie within 1 meV per magnetic atom of each other, so in this method the crystal would order only below about 10 K, if at all, unless other pairs of spins couple more strongly.", "Through its 6 F, Sr shares corners with 6 Rh. Through its 6 F, Rh shares corners with 6 Sr.", "The crystal lies 36 meV per atom above another structure of this formula, one built by analogy with a form of BaIrF₆, in space group R-3 too but with its atoms arranged differently. That structure has a formation energy of −2.717 eV per atom and 12.7 Å³ per atom, and is listed with 8 atoms in its primitive cell. On its own mesh of k-points, that structure's gap is 0.5 eV in r²SCAN (a full calculation may find another magnetic order, and a gap that differs by about 1 eV).", "Another structure of this formula, one from the Materials Project in space group R-3m, lies 30 meV per atom below the crystal.", "The magnetic order is undecided, since the lowest states are too close to rank with confidence.", "The gap depends on the order: in r²SCAN and on the same k-points, another state, with opposed spins and no net moment, has a gap that is 0.13 eV wider.", "The band gap is indirect, from the zone-boundary point k = (0.5, 0, 0.5) to Γ. Both edges of the gap belong to the minority spin. The least direct gap within one spin lies at the zone-boundary point k = (0.5, 0, 0.5). Here k is in the reciprocal axes of the conventional cell.", "Without a U, the gap in r²SCAN of a compound with moments on an open d shell can be several times too narrow."]}, "run_times": {"relaxation_and_ground_state": ["The learned potential PET-MAD, first guess at the structure, which DFT may not use (8 atoms): 13 s on 4 vCPUs (Intel Xeon).", "r²SCAN single point, 6 runs (8 atoms): from 6 s (196 k-points, light settings) to 19 s (400 k-points, spin-polarised) on 4 vCPUs (AMD EPYC), summing to 67 s.", "r²SCAN single point, 4 runs (16 atoms, spin-polarised): from 6 s (98 k-points, light settings) to 13 s (200 k-points) on 16 vCPUs (AMD EPYC), summing to 37 s.", "r²SCAN relaxation (8 atoms, 196 k-points, spin-polarised, 4 steps): 9 s on 16 vCPUs (AMD EPYC).", "r²SCAN single point with band energies, 2 runs (8 atoms, 400 k-points, spin-polarised): 9 s (bands at 14 k-points) and 13 s (bands at 172 k-points) on 16 vCPUs (AMD EPYC).", "Together these used 23 vCPU-minutes."]}}